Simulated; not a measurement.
{"formula": "TiMnIr2", "space_group": "Fm-3m", "property": "Mössbauer parameters", "of": {"nucleus": "193Ir"}, "method": {"name": "r²SCAN", "program": "dft", "known_error": "In our tests its isomer shifts missed 7 measured ones by 0.12 mm/s on average, of a range of 2.5, but none was in an alloy."}, "notes": ["The parameters are for atoms at rest. They are calculated with harder PAW data than usual. Velocities are for the γ ray of 73 keV.", "The hyperfine field rests on the calculated magnetic order, leaves out its orbital and dipolar parts, which can be as large, and isn't given as a value. It has hardly been tested at this nucleus, and may be several times off.", "The isomer shift is against Ir metal, from the density at the nucleus by a straight line that is fitted to the measured shifts of 7 sites. So few sites make the known error itself unsure, and five of them are complex ions, which we calculated in salts of our own choice.", "The values leave out spin–orbit coupling.", "The remaining notes are on the crystal's structure and ground state.", "r²SCAN can give a metal moments that are too large, or that the real one lacks, and can choose the wrong order."], "caution": "The crystal's structure or ground state is in some doubt; see the notes after the results.", "values": {"sites": {"Ir": {"isomer_shift_mm_per_s": 0.53, "quadrupole_splitting_mm_per_s": 0, "contact_hyperfine_field_T": null}}}, "structure": {"cell": {"a": 6.142}, "sites": [["Ti", "4a", 0, 0, 0], ["Mn", "4b", 0.5, 0.5, 0.5], ["Ir", "8c", 0.25, 0.25, 0.25]], "relaxed_in": "r²SCAN", "starting_structure": "a calculated one from the Alexandria database"}, "ground_state": {"method": "r²SCAN", "program": "dft", "energy_above_hull_meV_per_atom": 0, "magnetic_order": "ferromagnetic"}, "notes_on_the_results": {"notes": ["At Ir the calculation gives a contact hyperfine field of −87.9 T, counted as positive along the crystal's net spin moment.", "By Löwdin's projections, Ir's d orbitals hold 8.09 electrons. These counts move charge from anions to cations, so they compare only between sites with like neighbours, and to about 0.03 electron.", "The remaining notes are on the crystal's structure and ground state.", "Learned potentials relaxed some other structures of this formula and put them higher, and DFT didn't calculate them, so one may still be lower."]}, "run_times": {"this_property": ["r²SCAN single point with electric field gradients (4 atoms, 26×26×26 k-mesh, spin-polarised, 800 eV cutoff): 46 s on 16 vCPUs (AMD EPYC).", "r²SCAN single point with electric field gradients (4 atoms, 19×19×19 k-mesh, spin-polarised, 800 eV cutoff): 2.7 min on 4 vCPUs (Intel Xeon).", "r²SCAN single point (4 atoms, 15×15×15 k-mesh, spin-polarised): 59 s on 4 vCPUs (Intel Xeon).", "Together these used 27 vCPU-minutes."]}}